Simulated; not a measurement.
{"formula": "Ba2Si3O8", "space_group": "P2_1", "property": "point defect", "of": {"defect": "As on Si's site", "site": ["Si", "2a", 0.1498, 0.0221, 0.3886]}, "method": {"name": "r²SCAN supercell at one k-point, searched from several starting structures in PBEsol, relaxed in VASP, given its energies by single points in our DFT code, corrected for its size, and set against HSE06's band edges, with VASP's changes of energy in a larger supercell of 208 atoms", "program": "VASP 6.6.1 for the supercells' structures, with our DFT code for their energies, our DFT code for the band edges and the permittivity, and pydefect 0.10.1 for the correction", "known_error": "Twenty donors' levels were 0.15 eV from measured ones on average, but the seven deeper than 0.1 eV were 0.4 off and the worst 1.4; formation energies were 0.5 eV off for Schottky and Frenkel pairs, nearly all in halides, and a like calculation of neutral oxygen vacancies was 0.8 eV off; those tests had no larger supercell. All those tests but the oxygen vacancies' had VASP's energies for the supercells, and not our DFT code's. The cells weren't relaxed again in our DFT code, which would usually change the energies only slightly. A capture's relaxation and emission peak are more sensitive to that."}, "notes": ["Only the nearest neighbours are listed, so longer bonds may be left out. An element's sites are numbered in the order in which the structure lists them. HSE06 often makes so wide a gap too narrow, by a few tenths of an eV or, in the widest, by over 2 eV, so levels may lie further from one edge or both than is given, and one just inside the true gap may be missed. The edges' error also passes into the formation energies of charged states, and of those with a shallow or localised carrier.", "The remaining notes are on the crystal's structure and ground state.", "The gap in r²SCAN is typically 20 to 30% too narrow, by our tests."], "values": {"host_band_gap_eV": 6.28, "stable_charges": [1, -1], "transition_levels": [{"charges": "+1/-1", "above_valence_band_eV": 3.63, "below_conduction_band_eV": 2.65}], "formation_energy_with_fermi_level_at_valence_band_top_eV": {"+1": -2.09, "0": 2.04, "-1": 5.17}, "formation_energy_with_fermi_level_in_mid_gap_eV": 1.05, "growth_for_these_energies": {"favours_the_defect": "most", "chemical_potentials_from_elements_at_0_K_eV": {"As": 0.0, "Si": -4.49}, "in_equilibrium_with": ["elemental As", "solid BaSi₂O₅ from the Materials Project", "solid Ba₃(AsO₄)₂ from the Materials Project"]}}, "structure": {"cell": {"a": 12.47, "b": 4.693, "c": 13.992, "beta": 93.49}, "sites": [["Ba", "2a", 0.0819, 0, 0.1107], ["Ba", "2a", 0.083, 0.9547, 0.6112], ["Ba", "2a", 0.356, 0.4678, 0.5308], ["Ba", "2a", 0.3568, 0.4554, 0.0329], ["Si", "2a", 0.1498, 0.0221, 0.3886], ["Si", "2a", 0.1506, 0.9311, 0.8884], ["Si", "2a", 0.2236, 0.4323, 0.7752], ["Si", "2a", 0.224, 0.5289, 0.2758], ["Si", "2a", 0.4715, 0.5256, 0.812], ["Si", "2a", 0.475, 0.5268, 0.3123], ["O", "2a", 0.0293, 0.9531, 0.4153], ["O", "2a", 0.0309, 0.0097, 0.9152], ["O", "2a", 0.1409, 0.6031, 0.8424], ["O", "2a", 0.1469, 0.356, 0.3475], ["O", "2a", 0.184, 0.8576, 0.2898], ["O", "2a", 0.1898, 0.1003, 0.7923], ["O", "2a", 0.213, 0.4494, 0.1659], ["O", "2a", 0.2135, 0.499, 0.6644], ["O", "2a", 0.2352, 0.9539, 0.9787], ["O", "2a", 0.2347, 0.9815, 0.4778], ["O", "2a", 0.3428, 0.49, 0.8272], ["O", "2a", 0.3457, 0.4971, 0.3253], ["O", "2a", 0.4649, 0.9468, 0.5886], ["O", "2a", 0.4657, 0.9443, 0.0901], ["O", "2a", 0.4962, 0.8587, 0.7855], ["O", "2a", 0.4986, 0.3592, 0.7136]], "relaxed_in": "r²SCAN", "starting_structure": "a calculated one from the Materials Project"}, "ground_state": {"method": "r²SCAN", "program": "our DFT code", "energy_above_hull_meV_per_atom": 0, "magnetic_order": "none"}, "notes_on_the_results": {"notes": ["Charges from +1 to −1 were calculated, in a supercell of 104 atoms whose images lie 9.4 Å apart. There, at one mean-value k-point, away from Γ, VASP relaxed 42 defect structures with PBEsol, and then, with r²SCAN, the best at each charge that the defect held. A relaxation stops, often at its first step in the second functional, once it is predicted to gain under 4 meV more in the first or 8 meV in the second, and that gain is counted. One that runs out of steps may have up to 50 meV left. The size correction (after Kumagai and Oba) uses a static permittivity of 6.8 to 10.0 by axis. Each of three sites of Si had its own search through the charges. The numbers here are for the site Si1, on which the defect costs least in r²SCAN, to within 0.05 eV, at a charge of −1. Of the six sites that Si has, only three were calculated.", "Aligned by the mean electrostatic potential, HSE06's valence-band top lies 0.80 eV below r²SCAN's, and its conduction-band bottom 0.31 eV above r²SCAN's, whose gap is 5.17 eV with the supercell's settings. Unless it is said below, a deep level stays put while those edges move, so its depth changes by that edge's shift.", "The formation energies and levels are from single points in our DFT code with r²SCAN, at the same k-point, on the structures that VASP relaxed: the perfect cell's and the defect's at charges of +1, 0 and −1. The elements' energies are our DFT code's too, as the chemical potentials are. The structures, the spins, the orbitals that decide which states count, the changes in the larger supercell and the relaxation that follows a capture are VASP's. So are r²SCAN's own gap and band edges above. Any other structure's energy is VASP's, plus the two codes' difference at the nearest of those charges.", "With r²SCAN, VASP also relaxed the states that are stable or nearly so in a larger supercell, of 208 atoms whose images lie 15.6 Å apart, and corrected them likewise. That changed their energies by 0.00 eV at +1, +0.02 eV at 0 and +0.09 eV at −1. The results include those changes, while the structures, the relaxation that follows a capture and any other state's energy are the first cell's. Counting from the valence-band top, the first cell alone gave (+1/−1) at 3.59 eV.", "The level (+1/−1) takes more than one electron at once (negative U), and there the charge 0 lies 0.49 eV higher.", "At a charge of +1, it has 4 O at 1.66 to 1.73 Å, where Si had 4 O at 1.60 to 1.67 Å. At a charge of −1, it has 3 O at 1.74 to 1.86 Å, where Si had 4 O at 1.60 to 1.67 Å (of which 1 O is now 3.19 Å away), and lies 0.6 Å off the site, and 2 O atoms have moved 1.7 to 1.8 Å away from the defect's site.", "No figures are given for its capture of an electron at a charge of 0, since the larger supercell changed the energies of the two charges, but the atoms' relaxation between them was calculated only in the smaller one.", "The levels on the other sites are only for information, and are from r²SCAN's energies in the first supercell, counted from HSE06's valence-band top. On Si3 it costs 0.66 eV more in mid-gap, and has (+1/0) unsettled at 3.20 eV; (0/−1) at 3.31 eV. On Si5 it costs 0.79 eV more in mid-gap, and has (+1/−1) at 3.33 eV.", "O₂ is taken as no richer than at 1000 K and 1 bar, and all else is at 0 K. With the Fermi level less than 2.09 eV above the valence-band top, or less than 1.11 eV below the conduction-band bottom, its energy is below zero, so it would form until it had pushed the Fermi level back."]}, "run_times": {"this_property": ["Our DFT code, r²SCAN single point (52 atoms, 12 k-points): 16 s on 16 vCPUs (AMD EPYC).", "Our DFT code, r²SCAN single point, 4 runs (104 atoms, 1 k-point): from 24 s to 96 s (spin-polarised) on 4 vCPUs (Intel Xeon), summing to 3.5 min.", "Our DFT code, HSE06 single point with band energies (52 atoms, 6 k-points, bands at 6 k-points): 6.8 min on 32 vCPUs (AMD EPYC).", "Our DFT code, r²SCAN single point with band energies (52 atoms, 30 k-points, bands at 4 k-points): 24 s on 16 vCPUs (AMD EPYC).", "Our DFT code, r²SCAN DFPT Γ-point phonons, permittivity and Born charges with their ground state (52 atoms, 12 k-points, further k-points of its own for the field's response): 7.2 min on 16 vCPUs (AMD EPYC).", "pydefect, finite-size charge corrections, 50 runs: 2 to 5 s each on 4 vCPUs, summing to 2.3 min.", "Its runs, timed or not, include those on the perfect crystal, and any on an element, but not those behind its hull of competing phases."]}}